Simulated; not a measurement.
{"material": "amorphous SiO₂/largely crystalline HfO₂ with an oxide layer of Sr, at 10.9×10¹⁴ cations/cm²", "family": "thinner and thicker dipole layers between amorphous silica and largely crystalline hafnia", "design": {"dopant": "Sr", "codopant": null, "share": 50, "cations": 12}, "added_cations_1e14_per_cm2": {"Sr": 10.88}, "method": "Learned potentials made this structure. NEP89 quenched the two films, and PET-MAD relaxed them, and then, with every mass set to 25 u, melted the middle of the stack at 5000 K, held it at 3200 K for 4.5 ps, cooled it to 1400 K in 9 ps and then to 100 K, and relaxed it. r²SCAN at 500 eV (PAW, Γ point, dipole correction) then relaxed it for up to 12 steps, towards 0.12 eV/Å. Atoms tagged 0 stayed where the potentials put them, and those tagged 2 moved as one body. The undoped stacks' and crystalline oxides' values were calculated beforehand in the DFT code, with the same PAW files. A threshold shift is the vacuum step of a blank, which is the same stack with a layer of HfO₂, less this stack's. The blank's layer has as many cations as this one. What HSE06 adds to the blank is taken from a blank with eight. No cell was tested for whether bonds still join the silica to the hafnia.", "check_against_measurements": "At this dose the method failed its check. With La, Al and Y, mean shifts from the blank were 0.37 V off, where predicting no shift gives 0.29, though the three came out in the measured order. From the stack with no layer, which wasn't the check's zero, they were 0.20 V off. The measured values were interpolated or scaled from other doses, and the other elements and quantities are unchecked at this one. Measured with Sr alone, in other stacks: the most negative of five caps of unknown dose (Kirsch et al., Applied Physics Letters, 2008), whose shifts were 0.25 to 0.6 V in size (Sivasubramani et al., VLSI Symposium 2007).", "limits": "There is no silicon channel, gate metal or fixed charge, and the layer was put at the interface by hand. The potentials have no explicit long-range electrostatics. PET-MAD's energies favour large dipoles more than r²SCAN's do, so it probably exaggerates differences between layers. The slab's free faces can set its gap. The melt's height is fixed by an assumed volume for each oxide, which the added thickness mostly repeats.", "note": "This is one small glass. Its step scatters from glass to glass by 0.6 to 1.2 V, depending on the layer, so only the mean of many is a prediction. A state's shares are as the DFT code divides it among the atoms, and another division would give other shares.", "zero_of_the_shifts": "The blank only adds HfO₂ to HfO₂, which should shift nothing, yet its vacuum step lies 0.41 ± 0.05 V from that of the stack with no layer, for an unknown cause. So the zero of these shifts is unsure by about that much, and those from the blank were mostly more negative than the measured ones.", "threshold_shift_of_all_cells_V": {"mean": -1.608, "standard_error": 0.092, "cells": 128, "mean_from_the_stack_with_no_layer": -1.198}, "r2SCAN": {"vacuum_step_hafnia_less_silica_eV": -0.106, "slab_gap_eV": 3.707, "highest_filled_state_shares": {"Si": 0.0, "O": 0.96, "Hf": 0.04, "Sr": 0.0}, "lowest_empty_state_shares": {"Si": 0.11, "O": 0.58, "Hf": 0.01, "Sr": 0.3}, "threshold_shift_V": -1.209, "largest_force_left_eV_per_angstrom": 0.102, "dopants": {"Sr": {"effective_coordination_number": 5.28, "oxygen_bond_angstrom": 2.527, "share_of_its_oxygens_on_Si": 0.4, "share_of_its_oxygens_on_Hf": 0.62}}, "Si_O_Si_bridges": 43, "oxygens_on_one_Si": 10, "O_O_bonds": 0}, "structure_from_the_learned_potentials": {"cell_angstrom": [10.5, 10.5, 30.0], "elements": "Si Si Si Si O Si O O O O O O O O Si O Si O O O O Si Si O Si O Si Si O Si O Si O O Si O O Si Si O Si O O O Si O Si O O O O O O O O Si O O O Si O O O O O O Si O O O Si O O O O Hf Hf Hf O O Hf O Hf O Hf O O Hf O O Hf Hf O O Hf Hf O O Hf Hf O O O O Hf O O Hf O Hf O O Hf O O O O O O O Hf O O O O Hf Hf O O O O O Hf Hf O O O O O O O O Hf Hf Sr Sr O Sr Sr O Sr O O O O Sr Sr O Sr Sr O Sr O Sr O O Sr O", "tags": "101101010100101010011001100100000010100100011100110111110010110101011110122222222111122111122121111111221112212121212212111211212211122212122222111111111111111111111111", "positions_angstrom": [[8.724, 3.19, 12.746], [0.029, 0.477, 6.023], [4.37, 1.242, 10.859], [1.453, 1.051, 9.68], [0.359, 4.674, 5.384], [9.053, 1.695, 10.221], [9.82, 3.483, 7.406], [8.523, 1.795, 11.767], [0.684, 6.24, 7.593], [9.275, 4.328, 11.667], [0.181, 1.954, 5.371], [3.672, 9.9, 7.675], [9.876, 7.896, 9.612], [10.15, 7.222, 5.394], [4.509, 3.91, 9.314], [7.643, 7.976, 5.472], [10.159, 6.486, 8.871], [6.54, 6.491, 7.271], [8.519, 3.264, 5.103], [4.97, 0.023, 9.9], [3.102, 8.89, 12.721], [5.299, 6.483, 8.282], [2.772, 0.63, 7.073], [3.849, 4.113, 12.686], [0.278, 6.799, 14.112], [7.267, 3.893, 7.325], [9.726, 9.904, 8.544], [2.973, 4.83, 11.608], [4.418, 3.445, 7.774], [9.18, 8.419, 5.899], [9.658, 9.838, 5.223], [4.358, 3.107, 6.204], [4.987, 6.878, 5.192], [2.139, 1.494, 8.302], [0.104, 5.185, 11.542], [1.559, 10.446, 6.231], [5.386, 7.695, 12.149], [0.732, 6.16, 5.963], [6.57, 6.749, 5.682], [5.319, 8.041, 8.79], [3.713, 6.039, 5.855], [9.44, 8.628, 7.518], [3.912, 6.239, 7.458], [4.952, 2.605, 10.157], [4.327, 9.286, 9.08], [2.968, 6.488, 11.703], [8.556, 4.02, 8.28], [9.779, 0.637, 7.467], [4.83, 1.144, 12.369], [10.425, 6.506, 12.491], [2.232, 6.563, 5.462], [0.194, 1.915, 10.238], [5.452, 5.28, 9.374], [0.864, 8.369, 13.909], [8.355, 2.933, 9.459], [2.191, 9.403, 14.024], [7.074, 5.351, 5.032], [8.817, 5.601, 8.603], [7.38, 3.779, 13.32], [9.993, 3.36, 5.794], [0.48, 5.709, 10.076], [2.68, 1.066, 10.752], [3.708, 4.437, 5.506], [0.759, 10.069, 9.343], [3.584, 1.677, 6.115], [1.422, 4.373, 11.992], [7.146, 3.866, 5.7], [3.145, 4.414, 10.04], [3.381, 8.53, 10.236], [8.767, 0.154, 9.692], [3.891, 7.842, 11.696], [5.812, 2.971, 5.47], [9.547, 0.757, 19.041], [0.701, 6.496, 24.915], [7.704, 6.495, 24.908], [4.204, 10.376, 23.438], [5.953, 2.541, 24.538], [7.703, 10.378, 23.439], [5.953, 4.012, 23.145], [9.455, 6.54, 22.952], [9.452, 2.54, 24.545], [4.047, 10.349, 21.275], [2.478, 8.967, 20.76], [6.092, 2.076, 20.008], [8.7, 8.627, 15.913], [5.954, 6.539, 22.952], [9.454, 4.012, 23.154], [0.734, 7.584, 18.458], [9.292, 8.233, 19.808], [4.602, 5.005, 21.239], [6.44, 8.141, 18.17], [7.704, 5.126, 23.435], [7.699, 3.688, 24.965], [1.049, 7.516, 20.647], [0.704, 5.128, 23.441], [6.597, 5.101, 17.015], [3.07, 1.037, 17.221], [4.864, 8.125, 17.021], [9.465, 10.049, 20.505], [4.388, 10.134, 16.788], [0.474, 4.89, 21.337], [3.215, 3.287, 19.533], [2.45, 1.292, 22.956], [2.452, 9.264, 23.154], [5.152, 3.738, 19.708], [10.498, 8.389, 16.844], [7.542, 9.456, 17.305], [0.701, 10.378, 23.441], [5.955, 1.289, 22.955], [5.79, 6.718, 20.895], [2.449, 6.543, 22.957], [10.05, 5.901, 18.876], [4.203, 5.127, 23.436], [5.776, 5.41, 15.281], [4.205, 6.493, 24.911], [9.295, 0.086, 15.774], [9.452, 9.263, 23.149], [4.204, 3.686, 24.964], [1.045, 2.924, 17.349], [5.954, 9.261, 23.148], [5.844, 0.137, 20.477], [5.452, 10.296, 18.541], [7.701, 5.711, 21.214], [0.702, 1.246, 24.916], [3.141, 9.178, 15.297], [9.606, 6.322, 20.747], [2.453, 2.54, 24.541], [7.694, 10.463, 21.316], [7.702, 8.937, 24.966], [0.7, 8.938, 24.966], [5.932, 5.864, 19.004], [2.063, 6.29, 17.851], [2.98, 2.979, 17.401], [2.452, 7.791, 24.542], [4.204, 8.935, 24.965], [0.703, 3.689, 24.968], [0.827, 10.378, 21.299], [7.703, 1.246, 24.915], [3.93, 7.596, 20.687], [4.202, 1.244, 24.91], [2.453, 4.013, 23.152], [9.452, 1.292, 22.958], [5.953, 7.789, 24.538], [9.452, 7.79, 24.538], [2.486, 5.632, 20.264], [3.428, 6.333, 15.839], [1.314, 5.761, 14.703], [7.669, 1.35, 17.309], [10.202, 4.812, 16.696], [5.136, 3.708, 17.709], [5.297, 3.039, 14.247], [7.977, 3.792, 16.862], [5.548, 0.625, 15.608], [1.57, 0.355, 13.831], [7.595, 6.908, 17.016], [1.29, 2.419, 20.994], [1.037, 8.308, 11.105], [1.967, 9.25, 18.872], [9.601, 0.248, 13.544], [0.687, 0.368, 17.246], [9.37, 6.742, 14.874], [1.788, 2.921, 13.95], [6.41, 8.485, 20.175], [5.687, 9.765, 13.564], [9.863, 2.736, 13.773], [7.848, 8.852, 14.088], [7.199, 6.316, 13.477], [3.29, 3.694, 15.629]]}, "structure_after_r2SCAN": {"cell_angstrom": [10.5, 10.5, 30.0], "elements": "Si Si Si Si O Si O O O O O O O O Si O Si O O O O Si Si O Si O Si Si O Si O Si O O Si O O Si Si O Si O O O Si O Si O O O O O O O O Si O O O Si O O O O O O Si O O O Si O O O O Hf Hf Hf O O Hf O Hf O Hf O O Hf O O Hf Hf O O Hf Hf O O Hf Hf O O O O Hf O O Hf O Hf O O Hf O O O O O O O Hf O O O O Hf Hf O O O O O Hf Hf O O O O O O O O Hf Hf Sr Sr O Sr Sr O Sr O O O O Sr Sr O Sr Sr O Sr O Sr O O Sr O", "tags": "101101010100101010011001100100000010100100011100110111110010110101011110122222222111122111122121111111221112212121212212111211212211122212122222111111111111111111111111", "positions_angstrom": [[8.672, 3.123, 12.742], [0.029, 0.477, 6.023], [4.352, 1.227, 10.871], [1.442, 1.047, 9.678], [0.359, 4.674, 5.384], [9.031, 1.674, 10.217], [9.82, 3.483, 7.406], [8.491, 1.733, 11.756], [0.684, 6.24, 7.593], [9.261, 4.23, 11.659], [0.181, 1.954, 5.371], [3.672, 9.9, 7.675], [9.896, 7.872, 9.601], [10.15, 7.222, 5.394], [4.508, 3.892, 9.32], [7.643, 7.976, 5.472], [10.172, 6.458, 8.881], [6.54, 6.491, 7.271], [8.519, 3.264, 5.103], [4.936, 0.002, 9.916], [3.012, 8.794, 12.751], [5.299, 6.483, 8.282], [2.772, 0.63, 7.073], [3.843, 4.083, 12.678], [0.184, 6.656, 14.112], [7.267, 3.893, 7.325], [9.726, 9.904, 8.544], [2.944, 4.777, 11.603], [4.418, 3.445, 7.774], [9.18, 8.419, 5.899], [9.658, 9.838, 5.223], [4.358, 3.107, 6.204], [4.987, 6.878, 5.192], [2.139, 1.494, 8.302], [0.082, 5.102, 11.53], [1.559, 10.446, 6.231], [5.307, 7.64, 12.158], [0.732, 6.16, 5.963], [6.57, 6.749, 5.682], [5.298, 8.035, 8.804], [3.713, 6.039, 5.855], [9.44, 8.628, 7.518], [3.912, 6.239, 7.458], [4.95, 2.581, 10.159], [4.292, 9.268, 9.098], [2.895, 6.435, 11.674], [8.556, 4.02, 8.28], [9.779, 0.637, 7.467], [4.789, 1.095, 12.387], [10.391, 6.416, 12.473], [2.232, 6.563, 5.462], [0.171, 1.898, 10.222], [5.447, 5.266, 9.361], [0.753, 8.231, 13.936], [8.346, 2.916, 9.445], [2.05, 9.286, 14.031], [7.074, 5.351, 5.032], [8.817, 5.601, 8.603], [7.313, 3.694, 13.295], [9.993, 3.36, 5.794], [0.452, 5.635, 10.067], [2.661, 1.078, 10.757], [3.708, 4.437, 5.506], [0.755, 10.061, 9.34], [3.584, 1.677, 6.115], [1.402, 4.284, 11.964], [7.146, 3.866, 5.7], [3.134, 4.379, 10.029], [3.328, 8.514, 10.245], [8.748, 0.134, 9.674], [3.814, 7.787, 11.7], [5.812, 2.971, 5.47], [9.567, 0.524, 19.173], [0.609, 6.117, 24.915], [7.612, 6.116, 24.908], [4.112, 9.998, 23.437], [5.861, 2.162, 24.538], [7.612, 10.0, 23.439], [5.861, 3.633, 23.145], [9.364, 6.161, 22.952], [9.361, 2.162, 24.544], [3.954, 9.991, 21.279], [2.402, 8.598, 20.783], [5.996, 1.722, 19.938], [8.612, 8.411, 16.004], [5.863, 6.16, 22.952], [9.362, 3.633, 23.153], [0.664, 7.253, 18.476], [9.238, 7.922, 19.85], [4.55, 4.644, 21.218], [6.301, 7.888, 18.175], [7.612, 4.748, 23.434], [7.608, 3.31, 24.965], [0.972, 7.146, 20.637], [0.612, 4.75, 23.44], [6.483, 4.868, 17.038], [2.978, 0.824, 17.285], [4.792, 7.915, 16.902], [9.381, 9.727, 20.563], [4.284, 9.918, 16.805], [0.366, 4.528, 21.32], [3.109, 2.941, 19.538], [2.358, 0.913, 22.955], [2.36, 8.886, 23.154], [5.04, 3.384, 19.685], [10.421, 8.09, 16.865], [7.579, 9.188, 17.531], [0.61, 10.0, 23.44], [5.863, 0.91, 22.954], [5.723, 6.376, 20.896], [2.358, 6.164, 22.956], [9.926, 5.596, 18.846], [4.112, 4.748, 23.436], [5.641, 5.177, 15.309], [4.113, 6.115, 24.91], [9.218, -0.123, 15.89], [9.36, 8.884, 23.148], [4.112, 3.308, 24.963], [0.901, 2.654, 17.36], [5.862, 8.882, 23.148], [5.747, -0.212, 20.507], [5.322, 9.936, 18.562], [7.614, 5.363, 21.201], [0.611, 0.867, 24.915], [2.952, 9.112, 15.334], [9.52, 5.975, 20.737], [2.361, 2.162, 24.54], [7.595, 10.133, 21.322], [7.61, 8.558, 24.965], [0.608, 8.56, 24.966], [5.861, 5.631, 18.972], [1.984, 5.939, 17.875], [2.826, 2.76, 17.403], [2.36, 7.412, 24.542], [4.112, 8.557, 24.964], [0.612, 3.31, 24.968], [0.751, 9.991, 21.32], [7.612, 0.867, 24.914], [3.846, 7.234, 20.703], [4.111, 0.866, 24.909], [2.362, 3.634, 23.151], [9.361, 0.913, 22.958], [5.862, 7.41, 24.538], [9.36, 7.411, 24.538], [2.402, 5.269, 20.319], [3.322, 6.077, 15.855], [1.216, 5.604, 14.687], [7.598, 1.109, 17.476], [10.074, 4.532, 16.652], [4.993, 3.488, 17.696], [5.234, 2.916, 14.284], [7.839, 3.538, 16.869], [5.485, 0.413, 15.677], [1.395, 0.21, 13.73], [7.454, 6.69, 16.946], [1.091, 2.033, 20.947], [0.949, 8.309, 11.186], [1.913, 8.905, 18.887], [9.418, 0.152, 13.667], [0.628, 0.078, 17.338], [9.263, 6.577, 14.846], [1.726, 2.745, 13.867], [6.297, 8.172, 20.194], [5.615, 9.672, 13.591], [9.781, 2.656, 13.798], [7.73, 8.722, 14.186], [7.054, 6.203, 13.585], [3.15, 3.444, 15.606]]}, "run_times": ["melt and quench of 2 cells with the learned potential PET-MAD, 64 runs (168 atoms): 3,206 to 5,577 s each on 4 vCPUs (AMD EPYC, Intel Xeon).", "r²SCAN relaxation, 128 runs (168 atoms): 98 to 1,326 s each on 16 vCPUs (AMD EPYC, Intel Xeon).", "HSE06 single point, 4 runs (168 atoms): 426 to 1,154 s each on 16 vCPUs (AMD EPYC, Intel Xeon)."]}